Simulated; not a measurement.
{"formula": "Cs2UI4Cl2", "space_group": "C2/m", "property": "electric field gradients and quadrupole couplings", "method": {"name": "r²SCAN+U (U = 1 eV on uranium)", "program": "dft", "known_error": "In our tests on 74 crystals, none a known magnet or with a U, 83 quadrupole couplings lay typically 10% from the measured ones, but small ones can be far off, and in four salts with nearly degenerate d orbitals Fe's Mössbauer splittings were mostly 1.6 to 3 times too large."}, "notes": ["The gradients are for atoms at rest. Vzz is the tensor's principal value of largest size. A coupling is the size of eQVzz/h, for the isotope's tabulated quadrupole moment Q (Stone, IAEA, INDC(NDS)-0833, 2021).", "Spin–orbit coupling is left out, which can move the gradients at and beside U and I. In our tests it moved some heavy elements' by next to nothing, and Bi's in Bi₂Se₃ by over half.", "The gradients are those of the magnetic state, whose order, uneven filling of the orbitals or slight distortion can give a site a gradient or an asymmetry that the structure's symmetry forbids. Where it makes a site's atoms differ, the largest is given. An NQR line leaves out the hyperfine field of that order, which would split it.", "The remaining notes are on the crystal's structure and ground state.", "The ground state's moments on uranium are the spins alone, without the orbital moments that spin–orbit coupling brings. The real moments on uranium, and their order, may be quite different, or they may vanish.", "In our tests on UO₂, CeO₂ and CeF₃, the gap in r²SCAN+U was about 1 to 3 eV too narrow (against the measured gaps in Chen and Kaltsoyannis, J. Phys. Chem. C 126, 11426, 2022; Lukens et al., Chemical Science, 2023; and Itoh et al., Journal of Luminescence, 2009).", "With spin–orbit coupling a gap in r²SCAN+U is usually too narrow, so it needn't be nearer the real one than the gap without.", "r²SCAN+U can choose the wrong magnetic order, or give one to a crystal that really has none."], "caution": "The crystal's structure or ground state is in some doubt; see the notes after the results.", "values": {"sites": {"Cs": {"Vzz_1e21_V_per_m2": 1.33, "asymmetry": 0.75, "isotope": "133Cs", "quadrupole_coupling_size_MHz": 0.11, "highest_NQR_line_MHz": 0.022}, "U": {"Vzz_1e21_V_per_m2": null}, "I": {"Vzz_1e21_V_per_m2": 14.7, "asymmetry": 0.37, "isotope": "127I", "quadrupole_coupling_size_MHz": 244, "highest_NQR_line_MHz": 71.3}, "Cl": {"Vzz_1e21_V_per_m2": 3.7, "asymmetry": 0.53, "Vzz_axis": "towards a neighbouring U", "isotope": "35Cl", "quadrupole_coupling_size_MHz": 7.31, "highest_NQR_line_MHz": 3.82}}}, "structure": {"cell": {"a": 13.663, "b": 8.532, "c": 6.822, "beta": 97.78}, "sites": [["Cs", "4i", 0.3411, 0, 0.706], ["U", "2a", 0, 0, 0], ["I", "8j", 0.1026, 0.2537, 0.7869], ["Cl", "4i", 0.1462, 0, 0.2816]], "relaxed_in": "r²SCAN+U (U = 1 eV on uranium)", "starting_structure": "a calculated one from the Alexandria database"}, "ground_state": {"method": "r²SCAN+U", "program": "dft", "energy_above_hull_meV_per_atom": 8, "magnetic_order": "ferromagnetic", "kind_of_order_is_decided_in_this_method": false}, "notes_on_the_results": {"notes": ["In 10²¹ V/m², Vzz comes out as −20.8 (asymmetry 0.51) at U. That isn't given as a value, since the f shell may be partly filled, and this calculation can't be relied on for which of its orbitals are filled.", "By Löwdin's projections, Cl's p orbital along the axis of Vzz holds 1.71 electrons, and the two across it 1.82 each on average. These counts move charge from anions to cations, so they compare only between sites with like neighbours, and to about 0.03 electron. In our tests an imbalance of under 0.2 electron followed the gradient poorly.", "The remaining notes are on the crystal's structure and ground state.", "The magnetic order is undecided, since the lowest states are too close to rank with confidence.", "The gap depends on the order: in r²SCAN+U and on the same k-points, another state, with opposed spins and no net moment, has a gap that is 0.14 eV wider.", "The electrons with a U may settle in several states, and this is the lowest that a search found in this cell."]}, "run_times": {"this_property": ["r²SCAN+U single point with electric field gradients (9 atoms, 144 k-points, spin-polarised): 26 s on 16 vCPUs (AMD EPYC).", "r²SCAN+U single point (9 atoms, 144 k-points, spin-polarised): 54 s on 16 vCPUs (Intel Xeon).", "Together these used 21 vCPU-minutes."]}}